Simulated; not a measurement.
{"formula": "Nb4Mo3Cr", "space_group": "P4/mmm", "property": "magnetic ground state among collinear orders", "method": {"name": "r²SCAN", "program": "dft", "known_error": "On metals of V to Ni other than oxides and halides in our tests, it told rightly whether a magnet has a net moment or is an antiferromagnet in 82 of 96, made strong magnets' net moments 14% too large on average, and gave moments to 13 of 22 that have no magnetic order. Its competing phases and elements may have used any of our builds. Put on one zero, their energies agreed within 0.13 meV per atom in nine of ten, but about one magnetic run in fifty ended in another state."}, "notes": ["The moments are spins alone, and a site's is that within a sphere whose radius is about 0.4 of its atom's shortest bond.", "A label such as Nb2 counts that element's sites, in the structure's order.", "r²SCAN puts the magnetic metals Cr, Fe and Co too low in energy beside many of their compounds, so one that has been made can seem unstable, most of all where that element is among its competing phases.", "Plain r²SCAN's moments in the antiferromagnetic metals that we tested were about right where the measured ones are large, but 1 to 2 μB too high where those are about 2 μB or less. Plain r²SCAN also gives moments, small or large, to many metals that have no magnetic order."], "caution": "Some of these results are doubtful; see the notes after them.", "values": {"magnetic_order": "antiferromagnetic", "kind_of_order_is_decided_in_this_method": true, "net_moment_μB_per_formula_unit": 0.0, "site_moments_μB": {"Nb2": [0.25, -0.25], "Cr": [1.22, -1.22]}, "list_of_orders": [{"order": "the ground state's order (spins opposed in none of the Cr–Cr pairs at 3.19 Å, none at 4.52 Å and all at 12.75 Å)", "energy_meV_per_magnetic_atom": -7.7}, {"order": "parallel spins", "energy_meV_per_magnetic_atom": 0}, {"order": "spins opposed in 1/4 of the Cr–Cr pairs at 3.19 Å, half at 4.52 Å and none at 12.75 Å", "energy_meV_per_magnetic_atom": 4.8}, {"order": "spins opposed in half of the Cr–Cr pairs at 3.19 Å, all at 4.52 Å and all at 12.75 Å (0.8 μB on Cr)", "energy_meV_per_magnetic_atom": 16.2}, {"order": "spins opposed in all of the Cr–Cr pairs at 3.19 Å, none at 4.52 Å and all at 12.75 Å (0.2 μB on Cr)", "energy_meV_per_magnetic_atom": 19.1}]}, "structure": {"cell": {"a": 3.194, "c": 12.77}, "sites": [["Nb", "2g", 0, 0, 0.1269], ["Nb", "2g", 0, 0, 0.3793], ["Mo", "1c", 0.5, 0.5, 0], ["Mo", "2h", 0.5, 0.5, 0.2535], ["Cr", "1d", 0.5, 0.5, 0.5]], "relaxed_in": "r²SCAN", "starting_structure": "a calculated one from the Alexandria database"}, "ground_state": {"method": "r²SCAN", "program": "dft", "energy_above_hull_meV_per_atom": 68}, "notes_on_the_results": {"notes": ["By their coarse meshes of k-points, the list's energies can be several meV off.", "Spins are parallel out to 11.51 Å, and opposed in 1/3 of the Cr–Cr pairs at 12.77 Å and in half at 13.17 Å. The spins form alternating (001) layers, 12.8 Å apart.", "This is the lowest state found from 13 collinear starts. The list's distances and energies, per Cr, are from rougher runs with fewer k-points, on the structure relaxed from parallel spins. With the two compared states relaxed and with the full k-points, this state lies 6.1 meV per Cr below parallel spins. The list leaves out further states, from +17.3 up."]}}